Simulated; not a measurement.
{"formula": "(NH4)2Fe(SO4)2·6H2O", "space_group": "P2_1/c", "property": "refractive index and optical absorption", "method": {"name": "r²SCAN+U+rVV10 by independent particles, moved to HSE06's gap, without excitons, local fields, phonons or spin–orbit coupling", "program": "dft", "known_error": "We have no test on magnets, and in our tests on 54 other crystals with direct gaps over 1.2 eV, it missed the refractive index measured below the gap by 3% on average."}, "notes": ["In a magnet one shift for all transitions is crude, and those within an ion's own shell, which colour many such crystals, are missing.", "The onsets share the error of HSE06's gap. In our tests on 44 magnetic insulators of 3d metals, HSE06 missed the measured gap, mostly an edge of absorption, by 0.7 eV on average, and was usually too wide.", "The remaining notes are on the crystal's structure and ground state.", "In our tests on oxides, the gap in r²SCAN with a U missed measured ones by 0.5 eV on average, and was about as often too wide as too narrow.", "r²SCAN+U+rVV10 can choose the wrong magnetic order, or give one to a crystal that really has none."], "caution": "The crystal's structure or ground state is in some doubt; see the notes after the results.", "structure": {"cell": {"a": 6.25, "b": 12.287, "c": 9.055, "beta": 106.99}, "sites": [["N", "4e", 0.3549, 0.1597, 0.6443], ["H", "4e", 0.0051, 0.6922, 0.6452], ["H", "4e", 0.0626, 0.5994, 0.7712], ["H", "4e", 0.1005, 0.1188, 0.2659], ["H", "4e", 0.1923, 0.1692, 0.5768], ["H", "4e", 0.3235, 0.0903, 0.2264], ["H", "4e", 0.3277, 0.6494, 0.5258], ["H", "4e", 0.3445, 0.5602, 0.4079], ["H", "4e", 0.3788, 0.0793, 0.679], ["H", "4e", 0.3889, 0.2098, 0.7387], ["H", "4e", 0.4565, 0.1794, 0.5766], ["Fe", "2a", 0, 0, 0], ["S", "4e", 0.265, 0.6279, 0.0844], ["O", "4e", 0.0309, 0.1172, 0.8341], ["O", "4e", 0.0545, 0.6729, 0.1046], ["O", "4e", 0.1671, 0.1122, 0.1813], ["O", "4e", 0.2187, 0.5583, 0.9471], ["O", "4e", 0.3079, 0.571, 0.5051], ["O", "4e", 0.3847, 0.5635, 0.2235], ["O", "4e", 0.4134, 0.7201, 0.07]], "relaxed_in": "r²SCAN+U+rVV10 (U = 2.5 eV on Fe)", "starting_structure": "a measured one from the Crystallography Open Database"}, "values": {"refractive_index_at_long_wavelengths": 1.53, "electronic_permittivity": 2.34, "refractive_index_at_589_nm": 1.54, "refractive_index_at_589_nm_by_polarisation": {"nearly perpendicular to the bc plane": 1.53, "along b": 1.54, "at 5° from c": 1.55}, "birefringence_at_long_wavelengths": 0.016, "birefringence_at_589_nm": 0.016, "abbe_number": 75, "onset_of_direct_absorption_at_1_per_μm_eV": 6.77, "onset_above_band_gap_eV": 2.55, "onset_of_direct_absorption_at_10_per_μm_eV": 8.03, "direct_absorption_at_589_nm_per_μm": 0, "efficiency_of_an_ideal_solar_cell_0.5_μm_thick_by_direct_absorption_percent": 0.0}, "measured": ["Measured: refractive index 1.4915 (monoclinic).", "Measured: refractive index 1.49 (at 589 nm).", "Measured: size of the birefringence 0.0119 (monoclinic Tutton's salt, single crystal, at 589 nm)."], "ground_state": {"method": "r²SCAN+U+rVV10", "program": "dft", "energy_above_hull_meV_per_atom": 0, "magnetic_order": "ferromagnetic", "kind_of_order_is_decided_in_this_method": false}, "notes_on_the_results": {"notes": ["Every transition is moved up by 0.75 eV, which makes the least direct gap 4.23 eV, as in HSE06. That is also its band gap, to within 0.02 eV.", "The transition across r²SCAN+U+rVV10's least direct gap, at Γ, is forbidden or nearly so: its Kane energy 2|p|²/m is under 0.01 eV. No transition at that point up to 3.0 eV higher has a mean Kane energy of 1 eV.", "Direct absorption that is under 1 per μm, but can still matter in a thick piece, begins at the least direct gap of 4.23 eV.", "Some polarisation reaches 1 per μm at 6.70 eV, and at 6.90 eV all of them do, a spread of 0.20 eV. The first polarisation lies at 8° from c and the last along b, 90° apart. In between, the strongest absorption falls back to 0.88 per μm, at 6.85 eV.", "Up to 11 eV, the mean ε₂, smoothed by 0.1 eV, has a peak of 2.4 at 10.5 eV.", "The remaining notes are on the crystal's structure and ground state.", "The magnetic order is undecided, since the lowest states are too close to rank with confidence."]}, "run_times": {"this_property": ["HSE06 single point with band energies (78 atoms, 12 k-points, bands at 6 k-points, spin-polarised): 3.1 min on 32 vCPUs (Intel Xeon).", "r²SCAN+U+rVV10 single point with independent-particle optics (78 atoms, 60 k-points, 30-point k-mesh for the optics, 328 bands, k·p interpolation between the k-points, spin-polarised): 4.7 min on 16 vCPUs (Intel Xeon).", "r²SCAN+U+rVV10 single point with independent-particle optics (78 atoms, 60 k-points, 1 k-point for the optics, 115 empty bands, spin-polarised): 5.6 min on 16 vCPUs (Intel Xeon).", "Together these used 4.4 vCPU-hours."]}}